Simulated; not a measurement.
{"formula": "Ba2Al3Si2", "space_group": "C2/m", "property": "relaxed structure and formation energy", "method": {"name": "r²SCAN", "program": "dft", "known_error": "On alloys and other crystals with few anions or none in our tests, it missed measured formation enthalpies by 0.05 eV per atom and volumes by 1.5% on average. Its competing phases and elements may have used any of our builds. Put on one zero, their energies agreed within 0.13 meV per atom in nine of ten, but about one magnetic run in fifty ended in another state."}, "notes": ["A learned potential took the relaxation's first steps, and DFT finished it. No distortion of lower symmetry was looked for, except any that an order of spins or orbitals brings, so the crystal may be unstable against one.", "The hull is built from a list of measured and predicted phases of these elements, in the same method. Most of those were relaxed by a learned potential and then loosely by DFT, which in a few left the potential's cell as it was.", "The states at the Fermi level are averaged over about 0.1 eV.", "A label such as Al1 counts that element's sites, in the structure's order.", "The formation energy is relative to bcc Ba, fcc Al and diamond Si.", "Our list of phases has no other structure of this formula, so none was compared."], "structure": {"cell": {"a": 13.026, "b": 4.075, "c": 7.119, "beta": 98.63}, "sites": [["Ba", "4i", 0.3278, 0, 0.2619], ["Al", "2a", 0, 0, 0], ["Al", "4i", 0.055, 0, 0.3626], ["Si", "4i", 0.3835, 0, 0.7948]], "relaxed_in": "r²SCAN", "before_relaxation": {"source": "a calculated one from the Alexandria database", "space_group": "C2/m", "cell": {"a": 12.901, "b": 4.113, "c": 7.133, "beta": 99.06}, "sites": [["Ba", "4i", 0.3291, 0, 0.2611], ["Al", "2a", 0, 0, 0], ["Al", "4i", 0.0575, 0, 0.3654], ["Si", "4i", 0.3838, 0, 0.7956]]}}, "values": {"formation_energy_eV_per_atom": -0.311, "energy_above_hull_meV_per_atom": 107, "cohesive_energy_eV_per_atom": 3.77, "band_gap_eV": 0.0, "states_at_fermi_level_per_eV_per_atom": 0.35, "unenhanced_sommerfeld_coefficient_mJ_per_K2_per_mol_of_atoms": 0.82, "density_g_per_cm3": 3.66, "volume_Å3_per_atom": 26.69, "magnetic_order": "none", "dimensions_of_bonding": 3, "is_polar": false, "nearest_neighbours_Å": {"Al–Si": 2.51, "Al–Al": 2.57, "Ba–Si": 3.4}, "neighbours": {"Ba": "5 Si at 3.40 to 3.84 Å, 7 Al (2 at 3.52, 2 at 3.58 and 3 at 3.73 Å) and 2 Ba at 4.08 Å", "Al1": "2 Al at 2.57 Å, 4 Si at 2.82 Å and 4 Ba at 3.73 Å", "Al2": "2 Si at 2.51 Å, 2 Al at 2.57 and 2.59 Å and 5 Ba (2 at 3.52, 2 at 3.58 and 1 at 3.73 Å)", "Si": "4 Al (2 at 2.51 and 2 at 2.82 Å) and 5 Ba at 3.40 to 3.84 Å"}, "shortest_distances_of_other_pairs_Å": {"Si–Si": 3.88}, "lowest_mixture_of_other_formulas": [{"formula": "BaAlSi", "space_group": "P-6m2", "share_of_atoms": 0.643, "formation_energy_eV_per_atom": -0.471, "structure_is_by_analogy": true}, {"formula": "BaAl4", "space_group": "I4/mmm", "share_of_atoms": 0.179, "formation_energy_eV_per_atom": -0.28, "structure_is_from": "the Materials Project"}, {"formula": "BaAl2Si2", "space_group": "Pnma", "share_of_atoms": 0.179, "formation_energy_eV_per_atom": -0.369, "structure_is_from": "the Materials Project"}], "energy_above_that_mixture_meV_per_atom": 107}, "notes_on_the_results": {"notes": ["No moments survive from a start with parallel spins."]}, "run_times": {"relaxation_and_ground_state": ["The learned potential PET-MAD, first guess at the structure, which DFT may not use (7 atoms): 20 s on 4 vCPUs (AMD EPYC).", "r²SCAN single point, 3 runs (7 atoms): from 9 s (60 k-points, spin-polarised) to 17 s (200 k-points, spin-polarised, light settings) on 4 vCPUs (AMD EPYC), summing to 36 s.", "r²SCAN single point (7 atoms, 540 k-points): 5 s on 16 vCPUs (AMD EPYC).", "r²SCAN relaxation (7 atoms, 225 k-points, 6 steps): 10 s on 16 vCPUs (AMD EPYC).", "r²SCAN single point with band energies (7 atoms, 270 k-points, bands at 320 k-points): 10 s on 16 vCPUs (AMD EPYC).", "Together these used 10 vCPU-minutes."]}}